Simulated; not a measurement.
{"property": "core-level binding energies and their shifts (XPS)", "surface": "bare β-Si₃N₄(10-10)", "series": ["Core levels after adsorption of the compounds MMe3 on bare β-Si₃N₄(10-10), changing the central atom M"], "slab": "The slab was cut from the bulk crystal, with six planes of Si. Its lowest layers are held at the bulk's places, and their cut bonds are capped with H. Its top was annealed with the learned potential PET-MAD-S 1.6, and r²SCAN+rVV10 then chose among several forms. Here its cell has 36 Si, 48 N, 21 H, Ga and 3 C in all, on 1.32 nm², which makes 0.76 of the added species per nm². This is the cleaved face, on which half of the threefold Si atoms have sunk towards a fourth N. It has states in the gap.", "definition": "A binding energy is the energy that takes one electron out of that atom's core shell, with the other electrons relaxed and the nuclei held, as in the main line of an X-ray photoelectron spectrum (XPS). It counts from the clean face's vacuum level, with the substrate's own lines held where they are on the clean face, as spectra are aligned in practice. A measured spectrum counts from the sample's Fermi level, and so lies several eV lower, so it's the distances between the lines here, the substrate's included, that compare with one. A shift is this line less the other, so that a positive one is a higher binding energy. Its initial-state part is the change in the depth of the shell's Kohn–Sham level without a hole, and its final-state part is the rest, which is negative where the hole is better screened. Satellites, multiplets and vibrations are left out.", "method": "Plane-wave PAW DFT in VASP 6.6.1, in r²SCAN, HSE06 and PBEsol, all on that one structure, with a cutoff of 450 eV, real-space projectors, Gaussian smearing of 0.05 eV, the Γ point, and the Coulomb kernel cut off across the vacuum. The PAW files are Si_GW, N_GW, H, Ga_d and C. Each energy is the difference of two self-consistent total energies, with and without the hole (ΔSCF). The hole is spherical and has no spin, and the rest of the core is frozen. The runs have no spin. The electron leaves the slab. Our own classical correction turns the thin slab, with a hole in every cell, into a thick solid with one hole. It treats the hole as a charge in a layered dielectric (after Komsa and Pasquarello, Phys. Rev. Lett. 110, 095505, 2013), whose permittivity is the slab's own answer to a field in r²SCAN. With a hole the bands' fillings are held, with few or no empty bands, so VASP's warnings of too few bands and of their order are expected. The energy is minimised until a step gains under 3 meV, or for at most 16 steps (twice, if those still gain over 30), in PBEsol from the ground state's orbitals, and then in each other functional from the last one's. That aims at the state which grows out of the ground state, though where the hole pulls an empty level down, electrons can drift into it. Charges are Bader's, from critic2, and count the hole's own. They're only a rough guide to a shift, since a hole makes its atom's basin swell, and the border between two atoms of one element moves easily. So a species' gain of Bader electrons overstates what the hole draws from the slab, most of all where its atom is bonded to the surface. A bond here is a distance within about 0.4 Å of the sum of two covalent radii.", "scale": "The calculation gives only differences, so each functional is made to match one measured line of each element, which no shift depends on: Ga 2p3/2 at 1116.4 eV from the Fermi level in gallium (as given by the X-Ray Data Booklet), with HSE06 made to match r²SCAN on GaMe3 gas instead; C 1s at 290.84 eV in CH4 gas (as given by Wang and Chong, 2025); Si 2p3/2 at 107.1 eV in SiH4 gas (our estimate from the 107.3 eV that Ozaki et al., 2016 give for Si 2p, which we take for the doublet's centre); N 1s at 405.52 eV in NH3 gas (as given by Jana and Herbert, 2023). ", "known_errors": "Our lab check was on OH, water and small molecules on oxides, half of them on TiO₂. r²SCAN missed 14 measured shifts between two lines of one element in one sample by 0.30 eV on average, or 11% of their mean size (HSE06 by 0.31 eV and PBEsol by 0.29 eV), and by 1.1 at most, and had the right sign in 14 of the 14 of 0.2 eV or more. It missed 4 distances between lines of unlike elements by 0.34 eV on average, or 0.16% (HSE06 by 0.26 eV and PBEsol by 0.53 eV), and by 0.5 at most. That met our own marks. It had no case like this one, with such a species on this sort of substrate, so these values' errors may be larger. The scale of Ga is set in a metallic crystal, and carries over to other materials less well. On such scales r²SCAN's binding energies of gases were off from measurements by -0.1 to +0.1 eV for Sn, -1.2 to -0.3 eV for Ti, -1.1 to -0.3 eV for Cr, +0.3 to +0.4 eV for Fe and +0.2 to +0.9 eV for Co (at most 0.3%), and no other element was tested. A distance between such a line and another element's has that error too, and shifts between like compounds should be surer. On the molecules by which we chose the PAW files, r²SCAN's shifts differed on average from those of all-electron PySCF, whose whole core relaxes, by 0.04 eV for Ga (2%; 4 molecules; 0.29 eV in the final-state part alone), 0.05 eV for C (1%; 10 molecules; 0.03 eV in the final-state part alone), 0.18 eV for Si (7%; 6 molecules; 0.11 eV in the final-state part alone) and 0.04 eV for N (1%; 8 molecules; 0.02 eV in the final-state part alone). In tests on a few insulators and semiconductors, a line moved by 0.03 eV on average and 0.16 at most with the holes twice as far apart, at the same coverage (21 holes, in PBEsol); by 0.03 eV on average and 0.10 at most with a thicker slab (9 holes, in PBEsol); by 0.01 eV on average and 0.08 at most with a finer k-mesh (15 holes, in PBEsol); by 0.03 eV on average and 0.13 at most with a cutoff of 600 eV and exact projectors (9 holes, in r²SCAN). Between our thin slabs of one compound, the distance of the substrate's own lines from each other varies by up to about 0.4 eV (0.7 in SrTiO₃). No shift of a surface species from a free molecule was checked against measurements, and such a one also has the error of the face's vacuum level. The lines are for this coverage, and include the field of the species in the other cells. In three PBEsol tests outside metals, a quarter of the coverage moved a line by 0.14 to 0.37 eV, or 14 to 27% of the species' change to the vacuum level. A line also depends on its structure: bonds 0.02 Å shorter moved one molecule's Hf 4f by 0.22 eV.", "doubts_on_the_structure": ["It counts as whole, but has 1 Ga–C bond stretched by over 18%, and so has gone part of the way to a reaction."], "substrate": {"about": "Its own lines are of a hole on one atom near the clean slab's middle, which is only 2 Å under its outermost atoms, moved by their initial-state shifts to the mean of that element's atoms there.", "binding_energy_eV": {"Si 2p3/2": {"r²SCAN": 107.39, "HSE06": 107.44, "PBEsol": 107.27}, "N 1s": {"r²SCAN": 403.51, "HSE06": 403.59, "PBEsol": 403.66}}, "standard_deviation_of_those_atoms'_levels_in_r²SCAN_eV": {"Si": 0.34, "N": 0.62}, "electronic_permittivity_in_the_slab's_middle_in_r²SCAN": 4.0, "change_of_the_vacuum_level_from_the_clean_face's_in_r²SCAN_eV": -2.33}, "lines": [{"line": "Ga 2p3/2", "atom": "Ga1", "which_is": "Ga in GaMe3 (which has no bond to the surface), bonded to 2 C", "atoms_like_it_with_itself": 1, "bond_lengths_ang": {"C": [1.88, 1.92]}, "height_over_the_clean_face's_outermost_heavy_atom_ang": 3.8, "rerun": "So r²SCAN and HSE06 were run again from r²SCAN's own ground state, which stops sooner, with less of that transfer, and those are the values here. Where a transfer is real, the first value may be the better one. PBEsol's correction for the images takes the new dipole too. At first r²SCAN gave 1124.84 eV.", "doubt": "Its energy was slow to settle, probably as electrons drifted into a level that the hole pulls down. So every functional's value may include some or all of that transfer, and a measured line may be split, or lie higher. The hole draws much of an electron from the slab, although its species has no bond to the surface. That state may be weak in a spectrum, whose main line would then lie higher.", "binding_energy_eV": {"r²SCAN": 1125.54, "HSE06": 1125.5, "PBEsol": 1125.22}, "shifts": [{"from": "free GaMe3's Ga bonded to 3 C", "eV": {"r²SCAN": 2.38, "HSE06": 2.34, "PBEsol": 2.15}, "initial-state_part_in_r²SCAN_eV": 4.14, "final-state_part_in_r²SCAN_eV": -1.76}], "in_r²SCAN": {"bader_charge_without_and_with_the_hole_e": [1.21, 1.26], "species'_gain_of_bader_electrons_with_the_hole": 0.5, "correction_for_the_hole's_images_already_included_eV": 2.32}}, {"line": "C 1s", "atom": "C2", "which_is": "C in GaMe3, bonded to 3 H, and to Si of the surface", "atoms_like_it_with_itself": 1, "bond_lengths_ang": {"H": [1.09, 1.1, 1.11], "surface Si": [1.91]}, "height_over_the_clean_face's_outermost_heavy_atom_ang": 2.2, "doubt": "Its energy was slow to settle, probably as electrons drifted into a level that the hole pulls down. So every functional's value may include some or all of that transfer, and a measured line may be split, or lie higher. ", "binding_energy_eV": {"r²SCAN": 291.57, "HSE06": 291.71, "PBEsol": 291.53}, "shifts": [{"from": "free GaMe3's C bonded to 3 H and Ga", "eV": {"r²SCAN": 2.0, "HSE06": 2.11, "PBEsol": 1.86}, "initial-state_part_in_r²SCAN_eV": 3.37, "final-state_part_in_r²SCAN_eV": -1.37}], "in_r²SCAN": {"bader_charge_without_and_with_the_hole_e": [-0.69, -1.41], "species'_gain_of_bader_electrons_with_the_hole": 0.31, "correction_for_the_hole's_images_already_included_eV": 2.27}}, {"line": "C 1s", "atom": "C3", "which_is": "C in GaMe3 (which has no bond to the surface), bonded to 3 H and Ga", "atoms_like_it_with_itself": 1, "bond_lengths_ang": {"H": [1.09, 1.1, 1.11], "Ga": [1.88]}, "height_over_the_clean_face's_outermost_heavy_atom_ang": 2.7, "doubt": "Its energy was slow to settle, probably as electrons drifted into a level that the hole pulls down. So every functional's value may include some or all of that transfer, and a measured line may be split, or lie higher. ", "binding_energy_eV": {"r²SCAN": 290.42, "HSE06": 290.57, "PBEsol": 290.47}, "shifts": [{"from": "free GaMe3's C bonded to 3 H and Ga", "eV": {"r²SCAN": 0.85, "HSE06": 0.97, "PBEsol": 0.79}, "initial-state_part_in_r²SCAN_eV": 2.42, "final-state_part_in_r²SCAN_eV": -1.57}], "in_r²SCAN": {"bader_charge_without_and_with_the_hole_e": [-0.6, -1.27], "species'_gain_of_bader_electrons_with_the_hole": 0.29, "correction_for_the_hole's_images_already_included_eV": 2.35}}, {"line": "C 1s", "atom": "C4", "which_is": "C in GaMe3 (which has no bond to the surface), bonded to 3 H and Ga", "atoms_like_it_with_itself": 1, "bond_lengths_ang": {"H": [1.09, 1.09, 1.09], "Ga": [1.92]}, "height_over_the_clean_face's_outermost_heavy_atom_ang": 5.4, "doubt": "Its energy was slow to settle, probably as electrons drifted into a level that the hole pulls down. So every functional's value may include some or all of that transfer, and a measured line may be split, or lie higher. The hole draws much of an electron from the slab, although its species has no bond to the surface. That state may be weak in a spectrum, whose main line would then lie higher.", "binding_energy_eV": {"r²SCAN": 291.72, "HSE06": 292.03, "PBEsol": 291.79}, "shifts": [{"from": "free GaMe3's C bonded to 3 H and Ga", "eV": {"r²SCAN": 2.15, "HSE06": 2.43, "PBEsol": 2.12}, "initial-state_part_in_r²SCAN_eV": 3.56, "final-state_part_in_r²SCAN_eV": -1.41}], "in_r²SCAN": {"bader_charge_without_and_with_the_hole_e": [-0.42, -1.24], "species'_gain_of_bader_electrons_with_the_hole": 0.44, "correction_for_the_hole's_images_already_included_eV": 2.58}}, {"line": "Si 2p3/2", "atom": "Si5", "which_is": "surface Si bonded to 3 N, and to C of the species", "atoms_like_it_with_itself": 1, "bond_lengths_ang": {"N": [1.69, 1.71, 1.71], "species C": [1.91]}, "height_over_the_clean_face's_outermost_heavy_atom_ang": 0.4, "binding_energy_eV": {"r²SCAN": 107.53, "HSE06": 107.6, "PBEsol": 107.43}, "shifts": [{"from": "the substrate's own line", "eV": {"r²SCAN": 0.14, "HSE06": 0.16, "PBEsol": 0.16}, "initial-state_part_in_r²SCAN_eV": 0.11, "final-state_part_in_r²SCAN_eV": 0.03}], "in_r²SCAN": {"bader_charge_without_and_with_the_hole_e": [3.05, 2.85], "correction_for_the_hole's_images_already_included_eV": 2.11}}], "agreement_of_the_functionals": {"shifts_whose_sign_they_agree_on": 5, "shifts_whose_sign_they_disagree_on": 0, "their_mean_span": "0.20 eV, or 13% of the shifts' mean size"}, "clean_face's_top_atoms'_binding_energies_in_r²SCAN_eV": ["Si bonded to 3 N, 0.1 Å deep: 108.28", "Si bonded to 4 N, 0.7 Å deep: 106.92", "Si bonded to 4 N, 0.6 Å deep: 108.38"], "structure": {"about": "In Å, with z along the outward normal. The atoms with lines are numbered, and the rest of the species and the slab's nearest atoms follow.", "cell_ang": [[11.558, 0.0, 0.0], [-1.572, 11.451, 0.0], [0.0, 0.0, 23.0]], "atoms": ["Ga1 0.00 0.00 0.00", "C2 1.19 1.53 -1.53", "C3 -1.12 -1.10 -1.04", "C4 0.82 0.65 1.61", "Si5 1.45 1.87 -3.39", "H -1.79 -0.50 -1.68", "H -1.68 -1.77 -0.39", "H -0.52 -1.66 -1.78", "H 1.52 0.47 -1.48", "H 1.76 2.15 -0.84", "H 0.11 1.68 -1.42", "H 0.61 1.72 1.72", "H 0.43 0.12 2.48", "H 1.90 0.52 1.56", "N 0.45 0.74 -4.16", "N 3.09 1.60 -3.79", "N 0.96 3.46 -3.78", "N -0.01 -2.03 -3.77", "N -2.21 -0.10 -3.77", "Si 0.92 -0.90 -4.51", "Si 3.77 0.17 -4.33", "Si -0.56 3.94 -4.32", "Si -1.24 0.99 -4.51", "Si 4.04 2.75 -4.73", "Si 1.97 4.56 -4.73", "N 2.88 3.50 -5.80", "Si -0.82 -3.03 -4.75", "N 2.68 -1.11 -4.28", "N -1.69 2.70 -4.28", "Si -3.09 -1.04 -4.75", "N -1.85 -4.15 -3.78", "N -4.07 -2.22 -3.78"]}, "run_times": ["the ground state of a slab in VASP, in PBEsol and then r²SCAN and then HSE06, with its answer to a field (109 atoms): 1,199 s on 16 vCPUs (AMD EPYC).", "a core hole of a slab in VASP, in PBEsol and then r²SCAN and then HSE06, 5 runs (109 atoms): 390 to 2,409 s each on 16 vCPUs (AMD EPYC, Intel Xeon).", "a core hole of a slab in VASP, in r²SCAN and then HSE06 (109 atoms): 778 s on 16 vCPUs (AMD EPYC)."]}